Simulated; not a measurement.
{"formula": "HgGeSe", "space_group": "Pmn2_1", "property": "spontaneous polarisation and its reversal", "method": {"name": "r²SCAN+rVV10, by the Berry phase along a path from a relaxed non-polar structure, at 0 K", "program": "The DFT code, with our own scripts for that structure, the path, the branch and the barrier", "known_error": "In our tests on 22 ferroelectric phases, the polarisation at 0 K was typically 28% from the one measured at finite temperature and usually too high, by half or more in all five with barriers under 5 meV per atom. At worst it was 6.6 times the measured one in SrBi₂Ta₂O₉ and 3.5 times in Sn₂P₂S₆, or 1.9 and 2.3 times other published values, which we took up only after seeing those misses. No measurement tests the barrier or the field."}, "notes": ["The polarisation is the change from the reference, a non-polar structure halfway to the reversed crystal, on the one branch that the Berry phase follows over 7 points of a path from there to the crystal, which are interpolated and not relaxed. It is the charge that this route carries, and one that moves other atoms, or turns whole molecules, can give another size or the opposite sign.", "The reference was relaxed with its symmetry held, and is given with its own axes, origin and order of sites.", "The reference is the top of the path. Another route could be easier.", "The ideal field comes from the path's steepest slope of the energy against the polarisation, with the whole crystal turning over at once. Real crystals switch at far lower fields, by moving the walls between domains, if they don't break down first.", "The search went on to far references, which take a large shear, or a shift of over 1.2 Å for some atom or 0.56 Å as a root mean square.", "Of three far references that were found, DFT was given only the one that a learned potential, PET-OMat, chose after relaxing each itself. No value here is the potential's.", "Spin–orbit coupling, which the path leaves out, may narrow the gap along it, and if it closes the gap the polarisation doesn't hold.", "The tests that give the known error had no compound of Hg."], "caution": "The crystal's structure or ground state is in some doubt; see the notes after the results.", "values": {"spontaneous_polarisation_μC_per_cm2": 31.3, "switching_barrier_upper_bound_meV_per_atom": 29.5, "polar_well_depth_upper_bound_meV_per_atom": 7.7, "ideal_switching_field_upper_bound_MV_per_cm": 10.0, "its_components_along_the_axes_μC_per_cm2": {"c": 31.2}, "quanta_between_branches_μC_per_cm2": {"c": 59.0}, "shifts_along_the_polarisation_Å": {"Hg": -0.26, "Ge": 0.33, "Se": 0.0}, "reference_band_gap_eV": 0.36, "reference_energy_above_the_crystal_meV_per_atom": 29.5, "reference_structure": {"space_group": "P2/c", "cell": {"a": 3.565, "b": 7.803, "c": 6.716, "beta": 121.44}, "sites": [["Hg", "2a", 0, 0, 0], ["Ge", "2e", 0, 0.3812, 0.25], ["Se", "2f", 0.5, 0.6075, 0.25]]}}, "structure": {"cell": {"a": 3.644, "b": 7.457, "c": 5.806}, "sites": [["Hg", "2a", 0, 0.0284, 0], ["Ge", "2a", 0, 0.6318, 0.353], ["Se", "2a", 0, 0.6026, 0.7954]], "relaxed_in": "r²SCAN+rVV10", "starting_structure": "a calculated one from the Alexandria database"}, "ground_state": {"method": "r²SCAN+rVV10", "program": "dft", "energy_above_hull_meV_per_atom": 83, "magnetic_order": "none"}, "notes_on_the_results": {"notes": ["The shifts of the crystal's sites run from the reference to the crystal, and are measured from the mean of the Se atoms. The largest shift in any direction is 0.97 Å, of Hg.", "The path has a gap at every point that was calculated.", "Another reference, in space group Pmmn, lies 7.7 meV per atom above the crystal, so the polar well is at most that deep. It gives no polarisation, since it has no gap, or one under 0.15 eV, in r²SCAN+rVV10 (whose gaps are usually too narrow).", "A far one, in space group Cmcm, lies 211 meV per atom above the crystal. It gives no polarisation, since it has no gap, or one under 0.15 eV, in r²SCAN+rVV10 (whose gaps are usually too narrow).", "The remaining notes are on the crystal's structure and ground state.", "The crystal's relaxation moved far from the starting structure.", "Another structure of this formula, one from Alexandria in space group P2_1/m, lies 12 meV per atom below the crystal.", "In r²SCAN+rVV10, a gap as narrow as this crystal's is often half the real one, or less."]}, "run_times": {"this_property": ["r²SCAN+rVV10 relaxation, 2 runs (6 atoms): 20 s (120 k-points, 10 steps) and 30 s (108 k-points, 13 steps) on 4 vCPUs (AMD EPYC).", "r²SCAN+rVV10 relaxation, 5 runs (6 atoms): from 11 s (120 k-points, 8 steps) to 18 s (576 k-points, 5 steps) on 16 vCPUs, summing to 72 s.", "r²SCAN+rVV10 single point with band energies, 3 runs (6 atoms, 144 k-points): from 5 s (bands at 164 k-points) to 10 s (bands at 804 k-points) on 16 vCPUs (AMD EPYC), summing to 23 s.", "r²SCAN+rVV10 single point with band energies, 3 runs (6 atoms, 144 k-points): from 6 s (bands at 27 k-points) to 12 s (bands at 54 k-points) on 4 vCPUs (AMD EPYC), summing to 25 s.", "r²SCAN+rVV10 single point with Berry-phase polarisation, 6 runs (6 atoms, 504 k-points): 22 to 34 s each on 16 vCPUs (AMD EPYC), summing to 3.0 min.", "r²SCAN+rVV10 single point with Berry-phase polarisation (6 atoms, 504 k-points): 71 s on 4 vCPUs (AMD EPYC).", "The learned potential PET-OMat, screening of polarisation-switching paths (6 atoms, 3 paths): 15 s on 4 vCPUs (Intel Xeon).", "Together these used 84 vCPU-minutes."]}}